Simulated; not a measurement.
{"material": "amorphous Al₁O₀.₆N₀.₆ on InP", "family": "amorphous insulators on silicon, germanium and other cubic channels", "design": {"channel": "InP", "host": "Al", "guest": "Al", "share": 0.5, "nitrogen": 0.5}, "what": "one periodic stack of amorphous Al₁O₀.₆N₀.₆ and InP(001), with two interfaces", "formula": "Al87In48N57O57P40", "method": "A stack is periodic, with two abrupt interfaces on InP(001), and has no native oxide, interlayer, hydrogen or fixed charge. Both of the channel's faces end in In. The insulator has just enough extra anions to take the electrons of the faces' cut bonds. The insulator was melted and quenched between the faces by the learned potential PET-MAD, with every mass set to 25 u, under restraints that keep the channel whole, its back bonds free of anions, the anions apart and the film unpolarised. Then r²SCAN relaxed it for up to about eight steps at one k-point, with the channel's inner planes held, and lined up the two sides by the potentials at their atoms. The insulator's edges are medians over 6 cells of the glass alone, which PET-MAD quenched and r²SCAN relaxed. They are from PBE0 with 1/ε∞ of exact exchange, in one snapshot of PET-MAD's zero-point and 300 K vibrations. The channel's edges are HSE06's at r²SCAN's lattice, with the valence edge raised as spin–orbit coupling raises r²SCAN's. The code is our DFT code, but for the channel's lattice and spin–orbit shift and the glass's ε∞, which are VASP's.", "check_against_measurements": {"summary": "This method failed its check, against internal photoemission from one group on 12 channels and photoemission from seven groups on silicon. Between channels, a change in the insulator's conduction edge over the channel's valence edge was 0.68 eV off (root mean square), where 0.5 was allowed and predicting no change gives 0.70. A change of insulator was 0.69 eV off for electrons, against 0.64, and 0.87 for holes, against 0.92. Without silica, both were about twice as far off as predicting no change. Against internal photoemission, the conduction edges of insulators other than silica lay 0.5 eV too low on silicon, on average, and 0.5 eV too high on germanium. Barriers for holes were 0.7 eV too high on average, and Al₂O₃'s and HfO₂'s on silicon 0.9 to 2.3 eV too high. Nine of the alloy channels weren't compared, SiGe among them. The channel's gap, which the barrier for electrons subtracts, is unchecked, as are the density, the permittivity and the bonds.", "properties": {}}, "caveats": ["The potential feels no long-range field, and it sets where the ions near the interface end up, and so the interface's dipole. Melting eight pairs again in r²SCAN moved their mean barriers by up to 0.7 eV, and the standard errors leave that out.", "A stack has a gap if r²SCAN gives it over 0.3 eV at its one k-point. The others are averaged in, and the mean is unsound if they are the majority.", "By our own rule, a cell is partly crystallised if its cations' strongest Bragg peak is over half a perfect crystal's. Glassy ones have 0.15 to 0.4 of it, and some lie between.", "The hybrid's gaps of these glasses can miss those of real films by about 2 eV either way. Silica's is 9.9 eV against a measured 8.9 (Afanas'ev and Stesmans, 2000)."], "against_photoemission": "This very pair wasn't compared. In the check's Al₂O₃ on InP, the insulator's conduction edge over the channel's valence edge is within 0.1 eV of one group's measured value, and the barrier for holes is 1.08 eV above what follows from that group's gap of the insulator. Nitrogen moves the valence edge, and this design may miss by another amount.", "this_stack": {"electron_barrier_ev": 2.0, "hole_barrier_ev": 1.37, "r2scan_gap_at_one_k_point_ev": 1.049}, "mean_of_all_stacks": {"electron_barrier_ev": 2.004, "hole_barrier_ev": 1.364, "percent_with_a_gap": 80.0}, "partly_crystallised": false, "strongest_bragg_peak_of_the_cations": 0.162, "mean_atom_of_the_channel_faces": {"bonds_to_insulator_anions": 2.188, "bonds_to_insulator_cations": 0.438, "bonds_along_the_face": 0.0, "share_with_under_four_bonds": 0.062}, "largest_force_left_ev_angstrom": 0.109, "quench_ps": 13.8, "structure_from_learned_potential": {"lattice_angstrom": [[11.81, 0.0, 0.0], [0.0, 11.81, 0.0], [0.0, 0.0, 34.326]], "sites_fractional": [["In", 0.9747, 0.9871, 0.4351], ["In", 0.2908, 0.2807, 0.4251], ["In", 0.9976, 0.5193, 0.4377], ["In", 0.2695, 0.7624, 0.426], ["In", 0.5593, 0.9873, 0.4346], ["In", 0.768, 0.2837, 0.4231], ["In", 0.5475, 0.4839, 0.4298], ["In", 0.7436, 0.7422, 0.4372], ["P", 0.131, 0.3919, 0.3924], ["P", 0.4, 0.1187, 0.3934], ["P", 0.1296, 0.89, 0.3896], ["P", 0.3909, 0.6194, 0.3896], ["P", 0.6378, 0.3805, 0.3757], ["P", 0.8812, 0.1305, 0.3893], ["P", 0.6438, 0.8673, 0.3815], ["P", 0.882, 0.638, 0.3883], ["In", 0.0088, 0.2586, 0.346], ["In", 0.2592, 0.0084, 0.3457], ["In", 0.0073, 0.7595, 0.3449], ["In", 0.2564, 0.5084, 0.3449], ["In", 0.5009, 0.2473, 0.3431], ["In", 0.757, 0.0075, 0.3428], ["In", 0.5011, 0.7508, 0.3436], ["In", 0.7661, 0.5169, 0.3417], ["P", 0.125, 0.125, 0.301], ["P", 0.375, 0.375, 0.301], ["P", 0.125, 0.625, 0.301], ["P", 0.375, 0.875, 0.301], ["P", 0.625, 0.125, 0.301], ["P", 0.875, 0.375, 0.301], ["P", 0.625, 0.625, 0.301], ["P", 0.875, 0.875, 0.301], ["In", 0.0, 0.0, 0.258], ["In", 0.25, 0.25, 0.258], ["In", 0.0, 0.5, 0.258], ["In", 0.25, 0.75, 0.258], ["In", 0.5, 0.0, 0.258], ["In", 0.75, 0.25, 0.258], ["In", 0.5, 0.5, 0.258], ["In", 0.75, 0.75, 0.258], ["P", 0.125, 0.375, 0.215], ["P", 0.375, 0.125, 0.215], ["P", 0.125, 0.875, 0.215], ["P", 0.375, 0.625, 0.215], ["P", 0.625, 0.375, 0.215], ["P", 0.875, 0.125, 0.215], ["P", 0.625, 0.875, 0.215], ["P", 0.875, 0.625, 0.215], ["In", 0.0, 0.25, 0.172], ["In", 0.25, 0.0, 0.172], ["In", 0.0, 0.75, 0.172], ["In", 0.25, 0.5, 0.172], ["In", 0.5, 0.25, 0.172], ["In", 0.75, 0.0, 0.172], ["In", 0.5, 0.75, 0.172], ["In", 0.75, 0.5, 0.172], ["P", 0.125, 0.125, 0.129], ["P", 0.375, 0.375, 0.129], ["P", 0.125, 0.625, 0.129], ["P", 0.375, 0.875, 0.129], ["P", 0.625, 0.125, 0.129], ["P", 0.875, 0.375, 0.129], ["P", 0.625, 0.625, 0.129], ["P", 0.875, 0.875, 0.129], ["In", 0.9979, 0.0033, 0.0852], ["In", 0.249, 0.248, 0.0828], ["In", 0.0018, 0.4953, 0.0852], ["In", 0.2552, 0.7463, 0.0881], ["In", 0.5046, 0.0013, 0.0845], ["In", 0.7481, 0.2516, 0.0856], ["In", 0.5062, 0.4956, 0.0871], ["In", 0.7547, 0.7486, 0.0851], ["P", 0.123, 0.3768, 0.0365], ["P", 0.3919, 0.1372, 0.04], ["P", 0.1278, 0.8717, 0.0456], ["P", 0.3929, 0.6344, 0.0469], ["P", 0.6297, 0.378, 0.0432], ["P", 0.877, 0.1328, 0.0382], ["P", 0.6384, 0.8816, 0.0394], ["P", 0.873, 0.6172, 0.0431], ["In", 0.9587, 0.2872, 0.9902], ["In", 0.2881, 0.9705, 0.0121], ["In", 0.0286, 0.7192, 0.0071], ["In", 0.2682, 0.5223, 0.002], ["In", 0.4925, 0.295, 0.9892], ["In", 0.7413, 0.0232, 0.9941], ["In", 0.5299, 0.7364, 0.9985], ["In", 0.7439, 0.5018, 0.9918], ["Al", 0.4135, 0.792, 0.8081], ["O", 0.9038, 0.3163, 0.7319], ["Al", 0.0208, 0.3912, 0.5712], ["N", 0.1453, 0.6239, 0.9727], ["O", 0.8871, 0.9697, 0.6982], ["Al", 0.8672, 0.049, 0.8283], ["O", 0.3251, 0.834, 0.7636], ["Al", 0.489, 0.1537, 0.5852], ["Al", 0.2037, 0.1263, 0.6803], ["Al", 0.3348, 0.9694, 0.6238], ["N", 0.6568, 0.5843, 0.4664], ["N", 0.9865, 0.5788, 0.7387], ["Al", 0.3075, 0.375, 0.9311], ["Al", 0.5223, 0.5384, 0.6337], ["O", 0.6965, 0.8682, 0.6508], ["N", 0.9788, 0.4073, 0.8747], ["Al", 0.1434, 0.9706, 0.9206], ["N", 0.9568, 0.1364, 0.8626], ["Al", 0.8235, 0.2243, 0.78], ["Al", 0.0742, 0.1231, 0.7725], ["Al", 0.9074, 0.0514, 0.6117], ["Al", 0.0703, 0.5084, 0.9412], ["Al", 0.8323, 0.8654, 0.6653], ["O", 0.122, 0.3873, 0.7471], ["Al", 0.0886, 0.8806, 0.6371], ["N", 0.9161, 0.0906, 0.7769], ["O", 0.5569, 0.3388, 0.8448], ["Al", 0.6097, 0.5512, 0.7128], ["Al", 0.7059, 0.0913, 0.5622], ["O", 0.0343, 0.0783, 0.4849], ["O", 0.2184, 0.0374, 0.9599], ["Al", 0.2943, 0.7278, 0.7283], ["Al", 0.6148, 0.6245, 0.7849], ["Al", 0.0385, 0.7228, 0.7488], ["O", 0.5396, 0.1722, 0.788], ["Al", 0.6641, 0.203, 0.5013], ["Al", 0.334, 0.3738, 0.6764], ["N", 0.803, 0.7334, 0.8987], ["Al", 0.4128, 0.213, 0.7585], ["Al", 0.6246, 0.1043, 0.7511], ["Al", 0.4729, 0.7519, 0.6533], ["Al", 0.5326, 0.5011, 0.9436], ["O", 0.2038, 0.9453, 0.5192], ["N", 0.707, 0.6827, 0.7429], ["Al", 0.9763, 0.2907, 0.8409], ["Al", 0.3892, 0.4605, 0.7589], ["N", 0.9559, 0.1541, 0.6451], ["N", 0.8035, 0.1764, 0.528], ["Al", 0.1494, 0.0173, 0.5657], ["O", 0.5375, 0.1823, 0.6392], ["Al", 0.8371, 0.6302, 0.7189], ["O", 0.7179, 0.2229, 0.743], ["Al", 0.3725, 0.0351, 0.8636], ["O", 0.3119, 0.1041, 0.7628], ["Al", 0.3146, 0.1104, 0.9289], ["N", 0.6269, 0.8497, 0.4725], ["O", 0.4654, 0.7859, 0.9044], ["Al", 0.1542, 0.2919, 0.5155], ["Al", 0.9853, 0.7633, 0.4886], ["Al", 0.9175, 0.6529, 0.9268], ["Al", 0.8213, 0.4893, 0.8368], ["Al", 0.9344, 0.6307, 0.5464], ["O", 0.0102, 0.3674, 0.6664], ["Al", 0.1868, 0.3633, 0.797], ["Al", 0.7697, 0.4897, 0.5887], ["Al", 0.8378, 0.3265, 0.5404], ["O", 0.6139, 0.4025, 0.6974], ["N", 0.5565, 0.7644, 0.7958], ["N", 0.3654, 0.7979, 0.4768], ["N", 0.7647, 0.9953, 0.9297], ["Al", 0.0327, 0.8773, 0.804], ["Al", 0.536, 0.365, 0.5665], ["Al", 0.1159, 0.1081, 0.8464], ["Al", 0.3737, 0.4243, 0.5012], ["Al", 0.5997, 0.3321, 0.6501], ["O", 0.4458, 0.6512, 0.6081], ["N", 0.7519, 0.4788, 0.8871], ["N", 0.8561, 0.2485, 0.9363], ["Al", 0.5976, 0.0532, 0.9215], ["N", 0.6233, 0.44, 0.6066], ["O", 0.1644, 0.3966, 0.9398], ["Al", 0.0309, 0.5435, 0.8552], ["O", 0.4347, 0.1651, 0.8516], ["Al", 0.6249, 0.9553, 0.6196], ["N", 0.9156, 0.6192, 0.4888], ["N", 0.9311, 0.8811, 0.6218], ["O", 0.336, 0.3938, 0.8788], ["O", 0.6722, 0.0664, 0.4763], ["O", 0.1302, 0.7554, 0.4727], ["O", 0.3718, 0.9339, 0.8258], ["O", 0.3595, 0.2403, 0.9429], ["N", 0.1901, 0.1633, 0.5479], ["Al", 0.5081, 0.7787, 0.4915], ["Al", 0.1911, 0.5164, 0.551], ["Al", 0.959, 0.143, 0.5261], ["Al", 0.0404, 0.3004, 0.7127], ["N", 0.2225, 0.0679, 0.8841], ["Al", 0.9932, 0.071, 0.6862], ["O", 0.0436, 0.534, 0.554], ["O", 0.412, 0.3886, 0.4542], ["Al", 0.7461, 0.9339, 0.4921], ["N", 0.8498, 0.6258, 0.5918], ["Al", 0.7492, 0.3401, 0.7109], ["O", 0.5735, 0.0202, 0.5762], ["Al", 0.8555, 0.9673, 0.7492], ["O", 0.9579, 0.8481, 0.7577], ["Al", 0.6161, 0.4654, 0.8608], ["O", 0.147, 0.7223, 0.7116], ["Al", 0.6512, 0.8234, 0.7596], ["O", 0.7569, 0.2978, 0.6615], ["N", 0.3484, 0.6625, 0.8334], ["O", 0.4485, 0.414, 0.6486], ["O", 0.6398, 0.1686, 0.891], ["Al", 0.5994, 0.1909, 0.8381], ["O", 0.1164, 0.7453, 0.7937], ["N", 0.2772, 0.5831, 0.7529], ["N", 0.4749, 0.4864, 0.535], ["Al", 0.8948, 0.1034, 0.912], ["N", 0.8688, 0.3631, 0.8043], ["O", 0.7851, 0.486, 0.7269], ["Al", 0.2819, 0.9753, 0.7844], ["Al", 0.6913, 0.2482, 0.9348], ["O", 0.325, 0.0454, 0.6713], ["N", 0.9889, 0.0334, 0.5649], ["O", 0.2174, 0.2083, 0.4738], ["Al", 0.1441, 0.3893, 0.6428], ["Al", 0.8696, 0.4019, 0.9117], ["O", 0.3525, 0.0947, 0.5965], ["N", 0.5933, 0.2222, 0.5495], ["Al", 0.1455, 0.525, 0.7257], ["N", 0.4781, 0.916, 0.6414], ["N", 0.9059, 0.8917, 0.8366], ["Al", 0.6845, 0.6252, 0.909], ["N", 0.2104, 0.5002, 0.6753], ["Al", 0.7959, 0.5147, 0.4828], ["Al", 0.8647, 0.7457, 0.8485], ["O", 0.6762, 0.5314, 0.8184], ["Al", 0.9166, 0.8925, 0.5625], ["O", 0.7573, 0.056, 0.6088], ["Al", 0.1833, 0.6916, 0.9248], ["N", 0.6292, 0.6207, 0.9625], ["O", 0.4076, 0.2926, 0.5803], ["N", 0.3983, 0.4523, 0.9659], ["N", 0.9118, 0.6129, 0.8284], ["N", 0.8759, 0.8658, 0.4667], ["Al", 0.6092, 0.5556, 0.5179], ["O", 0.8593, 0.4133, 0.4514], ["N", 0.057, 0.6278, 0.901], ["N", 0.1693, 0.3908, 0.5899], ["O", 0.7803, 0.9369, 0.5421], ["N", 0.133, 0.9984, 0.8026], ["Al", 0.8629, 0.8717, 0.9246], ["O", 0.6483, 0.3041, 0.4657], ["N", 0.2379, 0.2618, 0.6531], ["N", 0.1629, 0.5061, 0.8261], ["N", 0.6257, 0.3762, 0.9515], ["O", 0.224, 0.8388, 0.9213], ["N", 0.8776, 0.3689, 0.5926], ["O", 0.3314, 0.7323, 0.6771], ["O", 0.875, 0.7188, 0.6771], ["N", 0.5575, 0.6347, 0.673], ["Al", 0.4077, 0.3103, 0.8426], ["O", 0.5226, 0.5331, 0.7564], ["N", 0.2016, 0.9049, 0.5999], ["Al", 0.9079, 0.4501, 0.7598], ["Al", 0.1819, 0.084, 0.4989], ["N", 0.0906, 0.1553, 0.719], ["N", 0.2283, 0.4267, 0.5104], ["N", 0.7461, 0.4685, 0.5323], ["O", 0.1132, 0.9909, 0.6701], ["N", 0.0966, 0.7158, 0.6294], ["O", 0.5345, 0.6928, 0.532], ["Al", 0.2227, 0.6353, 0.8013], ["N", 0.9102, 0.5035, 0.9521], ["Al", 0.4155, 0.6335, 0.5584], ["O", 0.3962, 0.8543, 0.9811], ["Al", 0.1489, 0.7569, 0.5791], ["O", 0.2955, 0.6078, 0.9046], ["Al", 0.1997, 0.6559, 0.6641], ["O", 0.9319, 0.7757, 0.9578], ["Al", 0.3821, 0.8736, 0.9309], ["Al", 0.4257, 0.6655, 0.8819], ["Al", 0.2688, 0.2432, 0.5927], ["O", 0.3836, 0.3415, 0.7238], ["N", 0.2577, 0.6739, 0.55], ["Al", 0.8923, 0.2914, 0.6395], ["N", 0.5384, 0.5639, 0.8914], ["O", 0.509, 0.1225, 0.7181], ["Al", 0.9333, 0.703, 0.6274], ["N", 0.0105, 0.7754, 0.5448], ["N", 0.4388, 0.0144, 0.914], ["Al", 0.2782, 0.5246, 0.8612], ["N", 0.1062, 0.2366, 0.8126], ["O", 0.7417, 0.1453, 0.8208], ["Al", 0.2384, 0.7958, 0.5069], ["N", 0.9978, 0.3012, 0.527], ["N", 0.7003, 0.9655, 0.753], ["N", 0.3466, 0.3488, 0.7956], ["O", 0.991, 0.9784, 0.9232], ["Al", 0.4722, 0.0758, 0.6718], ["O", 0.6194, 0.1381, 0.9653]]}, "structure_after_r2scan": {"lattice_angstrom": [[11.81, 0.0, 0.0], [0.0, 11.81, 0.0], [0.0, 0.0, 34.326]], "sites_fractional": [["In", 0.9585, 0.9703, 0.4358], ["In", 0.273, 0.2644, 0.4259], ["In", 0.9834, 0.5074, 0.4402], ["In", 0.2565, 0.7487, 0.4259], ["In", 0.5425, 0.9712, 0.4339], ["In", 0.7579, 0.2715, 0.4226], ["In", 0.5391, 0.4537, 0.4332], ["In", 0.7268, 0.7278, 0.4368], ["P", 0.1218, 0.3855, 0.3931], ["P", 0.3914, 0.1103, 0.3935], ["P", 0.1212, 0.8836, 0.3909], ["P", 0.3852, 0.6089, 0.391], ["P", 0.6319, 0.3733, 0.3752], ["P", 0.8751, 0.121, 0.3899], ["P", 0.6372, 0.8603, 0.3809], ["P", 0.8758, 0.6299, 0.3898], ["In", 0.0033, 0.2528, 0.3465], ["In", 0.2518, 0.0014, 0.3461], ["In", 0.0016, 0.7533, 0.3456], ["In", 0.2511, 0.5031, 0.3457], ["In", 0.4941, 0.2404, 0.3433], ["In", 0.7512, 0.0018, 0.3429], ["In", 0.4928, 0.7425, 0.3444], ["In", 0.7611, 0.5121, 0.3422], ["P", 0.125, 0.125, 0.301], ["P", 0.375, 0.375, 0.301], ["P", 0.125, 0.625, 0.301], ["P", 0.375, 0.875, 0.301], ["P", 0.625, 0.125, 0.301], ["P", 0.875, 0.375, 0.301], ["P", 0.625, 0.625, 0.301], ["P", 0.875, 0.875, 0.301], ["In", 0.0, 0.0, 0.258], ["In", 0.25, 0.25, 0.258], ["In", 0.0, 0.5, 0.258], ["In", 0.25, 0.75, 0.258], ["In", 0.5, 0.0, 0.258], ["In", 0.75, 0.25, 0.258], ["In", 0.5, 0.5, 0.258], ["In", 0.75, 0.75, 0.258], ["P", 0.125, 0.375, 0.215], ["P", 0.375, 0.125, 0.215], ["P", 0.125, 0.875, 0.215], ["P", 0.375, 0.625, 0.215], ["P", 0.625, 0.375, 0.215], ["P", 0.875, 0.125, 0.215], ["P", 0.625, 0.875, 0.215], ["P", 0.875, 0.625, 0.215], ["In", 0.0, 0.25, 0.172], ["In", 0.25, 0.0, 0.172], ["In", 0.0, 0.75, 0.172], ["In", 0.25, 0.5, 0.172], ["In", 0.5, 0.25, 0.172], ["In", 0.75, 0.0, 0.172], ["In", 0.5, 0.75, 0.172], ["In", 0.75, 0.5, 0.172], ["P", 0.125, 0.125, 0.129], ["P", 0.375, 0.375, 0.129], ["P", 0.125, 0.625, 0.129], ["P", 0.375, 0.875, 0.129], ["P", 0.625, 0.125, 0.129], ["P", 0.875, 0.375, 0.129], ["P", 0.625, 0.625, 0.129], ["P", 0.875, 0.875, 0.129], ["In", 0.9945, 0.0058, 0.085], ["In", 0.2444, 0.2503, 0.0832], ["In", 0.9989, 0.4962, 0.0851], ["In", 0.2512, 0.7489, 0.0881], ["In", 0.5024, 0.0018, 0.0844], ["In", 0.7468, 0.2519, 0.0853], ["In", 0.5049, 0.4961, 0.0872], ["In", 0.7511, 0.7507, 0.0852], ["P", 0.1131, 0.3717, 0.0372], ["P", 0.3822, 0.1335, 0.0401], ["P", 0.118, 0.8677, 0.0455], ["P", 0.3845, 0.6307, 0.0472], ["P", 0.6189, 0.3704, 0.0429], ["P", 0.8683, 0.1293, 0.0366], ["P", 0.6283, 0.8756, 0.0387], ["P", 0.8616, 0.6127, 0.0436], ["In", 0.9434, 0.2843, 0.9882], ["In", 0.2765, 0.9673, 0.0118], ["In", 0.014, 0.7163, 0.007], ["In", 0.2533, 0.5172, 0.0048], ["In", 0.4715, 0.284, 0.9898], ["In", 0.7263, 0.0193, 0.9935], ["In", 0.5164, 0.7297, 0.9981], ["In", 0.7279, 0.4956, 0.9933], ["Al", 0.3849, 0.7755, 0.8084], ["O", 0.8725, 0.3009, 0.7306], ["Al", 0.9961, 0.3739, 0.5712], ["N", 0.1272, 0.6136, 0.9739], ["O", 0.8558, 0.9528, 0.6984], ["Al", 0.8389, 0.0327, 0.8283], ["O", 0.2959, 0.815, 0.7638], ["Al", 0.4613, 0.1334, 0.5846], ["Al", 0.1752, 0.1083, 0.6807], ["Al", 0.3071, 0.9499, 0.6242], ["N", 0.6381, 0.5675, 0.468], ["N", 0.9534, 0.5603, 0.7388], ["Al", 0.2812, 0.3625, 0.9325], ["Al", 0.496, 0.5184, 0.6344], ["O", 0.6683, 0.8469, 0.6492], ["N", 0.9461, 0.3924, 0.8725], ["Al", 0.1204, 0.9584, 0.9212], ["N", 0.9289, 0.1212, 0.8622], ["Al", 0.7923, 0.2059, 0.7797], ["Al", 0.0447, 0.1061, 0.7725], ["Al", 0.8781, 0.0331, 0.6116], ["Al", 0.0506, 0.4989, 0.9444], ["Al", 0.8027, 0.8481, 0.6652], ["O", 0.0928, 0.3717, 0.7473], ["Al", 0.0604, 0.8629, 0.6374], ["N", 0.8868, 0.0739, 0.7768], ["O", 0.5301, 0.3252, 0.8451], ["Al", 0.5849, 0.5257, 0.7132], ["Al", 0.6777, 0.0728, 0.5618], ["O", 0.0131, 0.0623, 0.4858], ["O", 0.1982, 0.025, 0.9599], ["Al", 0.2665, 0.7073, 0.7287], ["Al", 0.5887, 0.6068, 0.7855], ["Al", 0.0078, 0.7033, 0.7495], ["O", 0.5113, 0.1577, 0.7877], ["Al", 0.6418, 0.1865, 0.5009], ["Al", 0.3063, 0.3549, 0.6766], ["N", 0.7795, 0.7192, 0.8997], ["Al", 0.3834, 0.1963, 0.759], ["Al", 0.5943, 0.0859, 0.7511], ["Al", 0.4479, 0.7318, 0.6541], ["Al", 0.5084, 0.4873, 0.9441], ["O", 0.1813, 0.9275, 0.5195], ["N", 0.6828, 0.6683, 0.7453], ["Al", 0.9462, 0.2739, 0.8396], ["Al", 0.3621, 0.4426, 0.7593], ["N", 0.9277, 0.1349, 0.6451], ["N", 0.7793, 0.1585, 0.5286], ["Al", 0.1244, 0.9996, 0.566], ["O", 0.5095, 0.1611, 0.6389], ["Al", 0.8066, 0.6155, 0.7189], ["O", 0.6895, 0.2022, 0.7421], ["Al", 0.3464, 0.0205, 0.8631], ["O", 0.2833, 0.0865, 0.7627], ["Al", 0.2911, 0.0989, 0.928], ["N", 0.6063, 0.8321, 0.472], ["O", 0.4396, 0.7717, 0.905], ["Al", 0.1296, 0.2739, 0.5155], ["Al", 0.9645, 0.7479, 0.4895], ["Al", 0.8954, 0.6401, 0.9272], ["Al", 0.7993, 0.4716, 0.8382], ["Al", 0.9108, 0.6144, 0.5471], ["O", 0.9835, 0.3484, 0.6662], ["Al", 0.1586, 0.3473, 0.7973], ["Al", 0.7443, 0.471, 0.589], ["Al", 0.814, 0.3079, 0.5412], ["O", 0.5824, 0.3767, 0.6974], ["N", 0.5286, 0.7465, 0.7974], ["N", 0.3451, 0.7795, 0.4782], ["N", 0.7427, 0.9828, 0.9294], ["Al", 0.0043, 0.8598, 0.8041], ["Al", 0.5094, 0.3456, 0.5665], ["Al", 0.0879, 0.0918, 0.8463], ["Al", 0.3486, 0.4089, 0.5015], ["Al", 0.5707, 0.3102, 0.6496], ["O", 0.4215, 0.6329, 0.6087], ["N", 0.727, 0.4657, 0.8883], ["N", 0.831, 0.2358, 0.936], ["Al", 0.574, 0.0396, 0.9216], ["N", 0.5969, 0.42, 0.6068], ["O", 0.1359, 0.3813, 0.9404], ["Al", 0.0053, 0.5284, 0.8558], ["O", 0.4081, 0.1512, 0.8517], ["Al", 0.5959, 0.9365, 0.6192], ["N", 0.8935, 0.6048, 0.4904], ["N", 0.9029, 0.8628, 0.6219], ["O", 0.3091, 0.3799, 0.8797], ["O", 0.65, 0.0492, 0.4768], ["O", 0.108, 0.7381, 0.4728], ["O", 0.3439, 0.9182, 0.8256], ["O", 0.3329, 0.2279, 0.9435], ["N", 0.1649, 0.1455, 0.548], ["Al", 0.4887, 0.7609, 0.4919], ["Al", 0.1665, 0.4986, 0.5513], ["Al", 0.9357, 0.1254, 0.5266], ["Al", 0.0113, 0.2843, 0.713], ["N", 0.1969, 0.0535, 0.8838], ["Al", 0.9637, 0.0529, 0.6865], ["O", 0.0191, 0.5167, 0.5546], ["O", 0.3928, 0.3715, 0.4553], ["Al", 0.7249, 0.9166, 0.4922], ["N", 0.8241, 0.6074, 0.592], ["Al", 0.7192, 0.3189, 0.71], ["O", 0.5453, 0.0004, 0.5757], ["Al", 0.8256, 0.9502, 0.7493], ["O", 0.9303, 0.8312, 0.7577], ["Al", 0.5914, 0.4511, 0.8614], ["O", 0.1183, 0.6965, 0.7125], ["Al", 0.6242, 0.8058, 0.7617], ["O", 0.7294, 0.2791, 0.6606], ["N", 0.3194, 0.6477, 0.8343], ["O", 0.42, 0.3942, 0.6482], ["O", 0.6141, 0.1545, 0.8908], ["Al", 0.5713, 0.1768, 0.8381], ["O", 0.0876, 0.7268, 0.7939], ["N", 0.2501, 0.5637, 0.7536], ["N", 0.4506, 0.469, 0.5356], ["Al", 0.8693, 0.091, 0.9119], ["N", 0.8369, 0.3456, 0.8034], ["O", 0.7495, 0.4705, 0.7246], ["Al", 0.2528, 0.9579, 0.7843], ["Al", 0.666, 0.2354, 0.9343], ["O", 0.2957, 0.0269, 0.6713], ["N", 0.9637, 0.0156, 0.5656], ["O", 0.1977, 0.1899, 0.4739], ["Al", 0.1172, 0.3706, 0.6429], ["Al", 0.845, 0.3875, 0.912], ["O", 0.3251, 0.0744, 0.5966], ["N", 0.5667, 0.2027, 0.5488], ["Al", 0.1166, 0.5092, 0.7257], ["N", 0.4508, 0.8972, 0.6423], ["N", 0.8773, 0.8758, 0.8367], ["Al", 0.6615, 0.6099, 0.9093], ["N", 0.1829, 0.4818, 0.6755], ["Al", 0.7763, 0.4992, 0.4842], ["Al", 0.8368, 0.7303, 0.8488], ["O", 0.6528, 0.5159, 0.8193], ["Al", 0.8917, 0.8749, 0.5628], ["O", 0.7282, 0.0373, 0.6087], ["Al", 0.161, 0.6784, 0.9253], ["N", 0.6088, 0.6066, 0.9629], ["O", 0.3813, 0.2721, 0.5797], ["N", 0.3738, 0.4405, 0.967], ["N", 0.8866, 0.5985, 0.8296], ["N", 0.8567, 0.8514, 0.4673], ["Al", 0.5866, 0.5388, 0.519], ["O", 0.843, 0.4016, 0.4521], ["N", 0.0343, 0.6101, 0.9025], ["N", 0.1443, 0.373, 0.59], ["O", 0.7562, 0.9178, 0.5423], ["N", 0.1039, 0.9817, 0.8027], ["Al", 0.841, 0.8596, 0.9245], ["O", 0.6308, 0.2865, 0.4641], ["N", 0.211, 0.2431, 0.6531], ["N", 0.1367, 0.4896, 0.827], ["N", 0.5964, 0.3602, 0.9508], ["O", 0.2003, 0.8257, 0.9221], ["N", 0.8535, 0.3512, 0.5928], ["O", 0.3039, 0.7134, 0.6776], ["O", 0.8462, 0.7022, 0.6772], ["N", 0.5309, 0.6132, 0.6744], ["Al", 0.3807, 0.2967, 0.8433], ["O", 0.4977, 0.5119, 0.7573], ["N", 0.1744, 0.8868, 0.6005], ["Al", 0.874, 0.4325, 0.7589], ["Al", 0.1609, 0.0665, 0.4995], ["N", 0.0611, 0.1386, 0.7191], ["N", 0.2026, 0.4098, 0.51], ["N", 0.7221, 0.4483, 0.5328], ["O", 0.0834, 0.971, 0.6714], ["N", 0.069, 0.6986, 0.6298], ["O", 0.5126, 0.6747, 0.5328], ["Al", 0.1953, 0.6179, 0.8017], ["N", 0.8899, 0.4869, 0.9536], ["Al", 0.3918, 0.6163, 0.5588], ["O", 0.3802, 0.8472, 0.9814], ["Al", 0.1234, 0.7391, 0.5795], ["O", 0.2718, 0.5935, 0.9054], ["Al", 0.1724, 0.6372, 0.6639], ["O", 0.912, 0.7636, 0.9574], ["Al", 0.3589, 0.862, 0.9312], ["Al", 0.401, 0.6514, 0.8823], ["Al", 0.2421, 0.2248, 0.5929], ["O", 0.3543, 0.3231, 0.7243], ["N", 0.2335, 0.6556, 0.5505], ["Al", 0.8658, 0.273, 0.6394], ["N", 0.5147, 0.5514, 0.8921], ["O", 0.4796, 0.1011, 0.7181], ["Al", 0.9053, 0.6871, 0.6275], ["N", 0.987, 0.7588, 0.5458], ["N", 0.4148, 0.0019, 0.9135], ["Al", 0.2522, 0.5109, 0.862], ["N", 0.0772, 0.2203, 0.8123], ["O", 0.7124, 0.1287, 0.8207], ["Al", 0.2161, 0.7778, 0.507], ["N", 0.9733, 0.2836, 0.5273], ["N", 0.6709, 0.9479, 0.7542], ["N", 0.3183, 0.3318, 0.7962], ["O", 0.9685, 0.9666, 0.9234], ["Al", 0.4439, 0.0541, 0.6718], ["O", 0.5978, 0.124, 0.9653]]}, "definitions": "The barrier for holes is the channel's valence edge less the insulator's, and that for electrons is the insulator's conduction edge less the channel's. By our own rule, the glass's valence edge passes over one filled level for every 20 anions, which in oxides usually puts it 0.2 to 0.7 eV under the highest, and with nitrogen can put it further. Its conduction edge passes over up to as many empty levels that are spread over fewer than ten atoms.", "run_times": ["r²SCAN and HSE06 on the channel's crystal in our DFT code (8 atoms): 28 s on 16 vCPUs (AMD EPYC).", "melt, quench and vibrations of the glass with PET-MAD, 6 runs (132 atoms): 2,852 to 2,933 s each on 4 vCPUs (AMD EPYC).", "r²SCAN relaxation of the glass in our DFT code, 6 runs (132 atoms): 133 to 817 s each on 16 vCPUs (AMD EPYC, Intel Xeon).", "levels of the glass in our DFT code, once with HSE06 and twice with dielectric-dependent PBE0, 6 runs (132 atoms): 118 to 254 s each on 16 vCPUs (AMD EPYC, Intel Xeon).", "melt and quench of the insulator on the channel with PET-MAD, 10 runs (289 atoms): 719 to 1,410 s each on 16 vCPUs (AMD EPYC, Intel Xeon).", "r²SCAN relaxation of the stack in our DFT code, 10 runs (289 atoms): 166 to 870 s each on 16 vCPUs (AMD EPYC, Intel Xeon)."]}